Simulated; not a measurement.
{"material": "amorphous SiO₂/largely crystalline HfO₂ with an oxide layer of 75% In and 25% Ca", "family": "dipole layers between amorphous silica and largely crystalline hafnia", "design": {"dopant": "Ca", "codopant": "In", "share": 75}, "added_cations_1e14_per_cm2": {"Ca": 1.81, "In": 5.44}, "method": "Learned potentials made this structure. NEP89 quenched the two films, and PET-MAD relaxed them, and then, with every mass set to 25 u, melted the middle of the stack at 5000 K, held it at 3200 K for 4.5 ps, cooled it to 1400 K in 9 ps and then to 100 K, and relaxed it. r²SCAN at 500 eV (PAW, Γ point, dipole correction) then relaxed it for up to 12 steps, towards 0.12 eV/Å. Atoms tagged 0 stayed where the potentials put them, and those tagged 2 moved as one body. The undoped stacks' and crystalline oxides' values were calculated beforehand in the DFT code, with the same PAW files. A threshold shift is the vacuum step of a blank, which is the same stack with a layer of HfO₂, less this stack's.", "check_against_measurements": "This method missed its check: for six elements, differences between mean shifts were 0.32 V off, where 0.25 was allowed and predicting no change gives 0.44. That supports a large change's direction, and not its size. The other quantities are unchecked. No measured shift was compared for Ca. No measured shift was compared for In.", "limits": "There is no silicon channel, gate metal or fixed charge, and the layer was put at the interface by hand. The potentials have no explicit long-range electrostatics. PET-MAD's energies favour large dipoles more than r²SCAN's do, so it probably exaggerates differences between layers. The slab's free faces can set its gap. The melt's height is fixed by an assumed volume for each oxide, which the added thickness mostly repeats.", "note": "This is one small glass. Its step scatters from glass to glass by 0.6 to 1.2 V, depending on the layer, so only the mean of many is a prediction. A state's shares are as the DFT code divides it among the atoms, and another division would give other shares.", "zero_of_the_shifts": "The blank only adds HfO₂ to HfO₂, which should shift nothing, yet its vacuum step lies 0.26 ± 0.05 V from that of the stack with no layer, for an unknown cause. So the zero of these shifts is unsure by about that much, and those from the blank were mostly more negative than the measured ones.", "threshold_shift_of_all_cells_V": {"mean": -0.485, "standard_error": 0.079, "cells": 127, "mean_from_the_stack_with_no_layer": -0.219}, "r2SCAN": {"vacuum_step_hafnia_less_silica_eV": -0.498, "slab_gap_eV": 2.285, "highest_filled_state_shares": {"O": 0.95, "Si": 0.0, "Hf": 0.03, "In": 0.02, "Ca": 0.0}, "lowest_empty_state_shares": {"O": 0.54, "Si": 0.04, "Hf": 0.03, "In": 0.36, "Ca": 0.04}, "threshold_shift_V": -1.086, "largest_force_left_eV_per_angstrom": 0.093, "dopants": {"Ca": {"effective_coordination_number": 4.74, "oxygen_bond_angstrom": 2.317, "share_of_its_oxygens_on_Si": 0.3, "share_of_its_oxygens_on_Hf": 0.6}, "In": {"effective_coordination_number": 4.54, "oxygen_bond_angstrom": 2.102, "share_of_its_oxygens_on_Si": 0.64, "share_of_its_oxygens_on_Hf": 0.32}}, "Si_O_Si_bridges": 40, "oxygens_on_one_Si": 16, "O_O_bonds": 0}, "structure_from_the_learned_potentials": {"cell_angstrom": [10.5, 10.5, 29.0], "elements": "O O Si O O O O Si O O O Si O O O Si O Si Si O O O O O O O Si O Si Si O O O Si O O Si O Si O Si O O O O Si O O Si O Si O O O O Si O O Si O O Si Si O O Si Si O Si Si O O O Hf O Hf O Hf Hf Hf Hf Hf O O O O O Hf O O O O O O O Hf O Hf O Hf O Hf O O Hf O Hf O Hf O O O Hf O O O O Hf O O O O O Hf O Hf Hf O O O Hf O Hf O O O O Hf O Hf O O O O In In O In In O O Ca In O Ca In O O O O O O O", "tags": "0111011001111001111101001101100101010000011001100000110001111011000011011112221212222212111212112221222111221211112221221212112112111111222221211111111111111111111", "positions_angstrom": [[8.967, 6.445, 8.298], [8.869, 3.046, 14.2], [0.274, 4.142, 11.365], [5.069, 6.62, 9.962], [9.405, 0.626, 8.184], [0.446, 7.92, 12.013], [9.551, 4.819, 10.509], [9.169, 3.607, 6.429], [5.308, 5.463, 5.47], [4.58, 4.82, 12.157], [8.731, 0.758, 12.451], [7.461, 10.384, 11.827], [5.904, 0.342, 11.549], [7.286, 8.563, 8.061], [1.901, 3.538, 7.71], [10.228, 1.159, 11.94], [7.993, 10.212, 10.299], [2.046, 4.378, 9.074], [9.419, 10.266, 9.515], [2.833, 9.473, 9.789], [4.008, 9.13, 7.55], [3.625, 4.704, 9.248], [6.119, 5.39, 7.902], [0.86, 5.498, 8.971], [3.395, 1.233, 11.447], [7.227, 9.274, 13.005], [3.455, 10.267, 8.546], [7.105, 4.601, 11.552], [2.674, 0.769, 12.834], [6.698, 5.622, 6.351], [3.082, 10.198, 5.388], [10.489, 0.467, 10.496], [2.336, 0.606, 7.722], [7.359, 3.493, 14.597], [7.866, 4.524, 6.003], [10.289, 2.758, 11.976], [9.377, 0.523, 6.557], [7.292, 7.122, 5.995], [1.704, 3.716, 6.108], [3.676, 7.601, 5.255], [1.979, 0.696, 6.127], [2.336, 4.284, 14.909], [5.834, 7.098, 12.478], [3.804, 6.419, 7.434], [4.608, 0.813, 9.068], [2.416, 2.661, 15.28], [7.382, 2.676, 16.059], [8.884, 2.026, 6.104], [8.414, 7.812, 8.972], [9.402, 3.874, 8.014], [4.685, 5.792, 8.626], [0.396, 0.261, 5.979], [1.601, 3.72, 10.506], [1.354, 6.862, 14.36], [2.661, 4.949, 5.545], [9.754, 5.168, 8.919], [0.123, 4.007, 5.746], [0.665, 5.27, 12.498], [5.896, 3.714, 12.051], [2.96, 1.865, 13.959], [7.882, 7.486, 10.43], [7.172, 8.71, 6.427], [0.292, 6.796, 13.152], [5.441, 2.733, 10.839], [8.358, 9.813, 6.058], [4.127, 9.036, 5.934], [3.829, 6.07, 5.852], [2.122, 2.226, 5.551], [4.775, 6.382, 11.523], [4.838, 1.239, 10.667], [5.762, 9.239, 5.761], [9.757, 8.752, 9.082], [7.264, 4.407, 20.073], [7.486, 3.169, 18.125], [2.29, 9.776, 18.068], [3.82, 9.389, 22.211], [0.319, 5.508, 23.69], [2.068, 1.553, 23.314], [3.811, 8.51, 18.527], [7.316, 4.145, 22.221], [5.497, 5.667, 19.355], [2.069, 6.805, 23.319], [9.059, 5.556, 21.739], [7.321, 7.953, 23.745], [9.056, 0.305, 21.727], [0.318, 7.951, 23.741], [3.812, 9.649, 20.153], [0.318, 4.142, 22.216], [7.261, 9.683, 20.042], [6.227, 2.963, 13.464], [6.762, 5.009, 17.762], [5.571, 8.275, 21.93], [3.57, 2.567, 16.352], [2.067, 5.554, 21.735], [0.198, 6.802, 19.442], [9.454, 1.75, 15.631], [7.316, 2.7, 23.743], [7.318, 9.391, 22.211], [9.065, 3.029, 21.927], [9.013, 5.693, 19.662], [9.068, 8.275, 21.927], [0.317, 9.39, 22.212], [7.313, 0.258, 23.685], [0.171, 1.653, 19.945], [7.106, 8.617, 18.205], [0.327, 9.654, 20.05], [9.064, 1.555, 23.313], [5.567, 3.029, 21.929], [2.037, 0.512, 19.644], [5.57, 5.557, 21.737], [3.802, 1.629, 19.843], [5.474, 9.886, 18.108], [0.326, 3.099, 18.572], [4.187, 6.584, 15.033], [3.82, 0.255, 23.684], [2.07, 3.026, 21.924], [0.319, 2.698, 23.736], [9.102, 0.354, 19.58], [5.566, 0.306, 21.725], [3.819, 7.95, 23.741], [3.849, 4.395, 20.014], [2.069, 8.276, 21.927], [5.422, 7.315, 17.916], [5.57, 6.804, 23.323], [7.065, 8.045, 15.982], [3.684, 3.077, 18.304], [5.566, 1.551, 23.314], [7.552, 7.029, 19.357], [3.789, 6.94, 19.848], [0.31, 0.258, 23.684], [5.631, 0.758, 19.638], [7.531, 1.676, 19.614], [2.014, 5.86, 19.602], [7.077, 5.078, 14.689], [3.205, 9.743, 13.089], [9.429, 10.374, 15.171], [7.315, 5.508, 23.701], [9.067, 6.806, 23.323], [3.815, 2.698, 23.743], [3.818, 4.142, 22.218], [2.065, 0.303, 21.731], [9.259, 4.394, 18.133], [3.818, 5.508, 23.693], [4.368, 4.978, 17.586], [2.936, 5.633, 13.523], [5.984, 6.045, 16.155], [3.297, 6.964, 11.921], [2.177, 8.729, 11.468], [8.44, 8.736, 14.619], [0.378, 4.376, 20.16], [0.882, 2.256, 15.653], [0.441, 8.529, 18.046], [7.795, 6.403, 12.095], [1.039, 0.601, 12.742], [5.051, 8.602, 13.934], [2.758, 5.706, 16.46], [2.293, 7.179, 17.791], [9.318, 1.846, 17.69], [1.945, 1.977, 18.241], [1.823, 4.511, 18.035], [9.196, 6.938, 13.597], [5.596, 2.411, 18.304], [8.886, 9.52, 17.99]]}, "structure_after_r2SCAN": {"cell_angstrom": [10.5, 10.5, 29.0], "elements": "O O Si O O O O Si O O O Si O O O Si O Si Si O O O O O O O Si O Si Si O O O Si O O Si O Si O Si O O O O Si O O Si O Si O O O O Si O O Si O O Si Si O O Si Si O Si Si O O O Hf O Hf O Hf Hf Hf Hf Hf O O O O O Hf O O O O O O O Hf O Hf O Hf O Hf O O Hf O Hf O Hf O O O Hf O O O O Hf O O O O O Hf O Hf Hf O O O Hf O Hf O O O O Hf O Hf O O O O In In O In In O O Ca In O Ca In O O O O O O O", "tags": "0111011001111001111101001101100101010000011001100000110001111011000011011112221212222212111212112221222111221211112221221212112112111111222221211111111111111111111", "positions_angstrom": [[8.967, 6.445, 8.298], [8.679, 3.215, 14.048], [0.264, 4.157, 11.377], [5.031, 6.704, 9.906], [9.405, 0.626, 8.184], [0.349, 8.012, 12.02], [9.529, 4.719, 10.476], [9.169, 3.607, 6.429], [5.308, 5.463, 5.47], [4.463, 4.936, 12.064], [8.716, 0.842, 12.393], [7.45, 10.451, 11.785], [5.921, 0.472, 11.524], [7.286, 8.563, 8.061], [1.901, 3.538, 7.71], [10.238, 1.176, 11.916], [7.979, 10.225, 10.272], [2.045, 4.382, 9.08], [9.41, 10.271, 9.509], [2.822, 9.49, 9.79], [4.008, 9.13, 7.55], [3.627, 4.707, 9.241], [6.119, 5.39, 7.902], [0.86, 5.498, 8.971], [3.38, 1.273, 11.419], [7.22, 9.328, 12.942], [3.455, 10.267, 8.546], [6.976, 4.74, 11.473], [2.65, 0.813, 12.797], [6.698, 5.622, 6.351], [3.082, 10.198, 5.388], [10.469, 0.534, 10.451], [2.336, 0.606, 7.722], [7.176, 3.656, 14.455], [7.866, 4.524, 6.003], [10.417, 2.761, 12.076], [9.377, 0.523, 6.557], [7.292, 7.122, 5.995], [1.704, 3.716, 6.108], [3.676, 7.601, 5.255], [1.979, 0.696, 6.127], [2.18, 4.402, 14.777], [5.672, 7.249, 12.423], [3.804, 6.419, 7.434], [4.608, 0.813, 9.068], [2.217, 2.796, 15.157], [7.179, 2.849, 15.91], [8.884, 2.026, 6.104], [8.414, 7.812, 8.972], [9.402, 3.874, 8.014], [4.685, 5.792, 8.626], [0.396, 0.261, 5.979], [1.607, 3.754, 10.525], [1.24, 6.94, 14.348], [2.661, 4.949, 5.545], [9.754, 5.168, 8.919], [0.123, 4.007, 5.746], [0.572, 5.358, 12.461], [5.764, 3.835, 11.941], [2.752, 2.006, 13.836], [7.903, 7.475, 10.436], [7.172, 8.71, 6.427], [0.181, 6.876, 13.139], [5.349, 2.828, 10.742], [8.358, 9.813, 6.058], [4.127, 9.036, 5.934], [3.829, 6.07, 5.852], [2.122, 2.226, 5.551], [4.651, 6.503, 11.45], [4.818, 1.303, 10.636], [5.762, 9.239, 5.761], [9.755, 8.759, 9.087], [7.018, 4.522, 19.904], [7.245, 3.298, 18.005], [2.063, 9.92, 17.906], [3.572, 9.509, 22.052], [0.071, 5.628, 23.532], [1.82, 1.672, 23.156], [3.571, 8.647, 18.376], [7.068, 4.265, 22.062], [5.244, 5.795, 19.212], [1.821, 6.925, 23.16], [8.811, 5.675, 21.581], [7.073, 8.073, 23.587], [8.808, 0.424, 21.569], [0.07, 8.07, 23.583], [3.564, 9.78, 19.994], [0.07, 4.262, 22.058], [7.02, 9.802, 19.879], [6.043, 3.085, 13.363], [6.531, 5.142, 17.615], [5.323, 8.394, 21.772], [3.365, 2.646, 16.223], [1.819, 5.674, 21.577], [-0.044, 6.929, 19.269], [9.25, 1.925, 15.502], [7.068, 2.82, 23.585], [7.07, 9.511, 22.052], [8.817, 3.148, 21.769], [8.784, 5.823, 19.515], [8.82, 8.395, 21.768], [0.069, 9.51, 22.054], [7.065, 0.378, 23.527], [-0.081, 1.785, 19.788], [6.866, 8.744, 18.082], [0.082, 9.783, 19.871], [8.816, 1.674, 23.155], [5.319, 3.148, 21.771], [1.797, 0.642, 19.492], [5.322, 5.677, 21.579], [3.565, 1.764, 19.699], [5.234, 10.021, 17.965], [0.088, 3.234, 18.419], [4.019, 6.72, 14.921], [3.572, 0.375, 23.525], [1.822, 3.145, 21.766], [0.071, 2.818, 23.578], [8.867, 0.482, 19.425], [5.318, 0.425, 21.567], [3.571, 8.069, 23.583], [3.592, 4.526, 19.862], [1.821, 8.395, 21.768], [5.192, 7.451, 17.764], [5.322, 6.924, 23.165], [6.82, 8.195, 15.812], [3.453, 3.2, 18.165], [5.318, 1.671, 23.155], [7.32, 7.15, 19.209], [3.553, 7.074, 19.699], [0.062, 0.377, 23.525], [5.387, 0.89, 19.494], [7.293, 1.796, 19.478], [1.778, 5.985, 19.458], [6.9, 5.251, 14.518], [3.226, 9.82, 13.098], [9.297, 10.547, 15.073], [7.067, 5.628, 23.543], [8.819, 6.925, 23.164], [3.567, 2.817, 23.585], [3.57, 4.261, 22.059], [1.817, 0.422, 21.572], [9.021, 4.525, 17.976], [3.57, 5.627, 23.534], [4.117, 5.118, 17.447], [2.823, 5.749, 13.414], [5.756, 6.149, 16.026], [3.142, 7.031, 11.778], [2.071, 8.859, 11.487], [8.364, 8.851, 14.62], [0.143, 4.507, 19.996], [0.67, 2.434, 15.534], [0.212, 8.668, 17.877], [7.63, 6.513, 12.176], [1.033, 0.482, 12.648], [5.047, 8.724, 13.979], [2.504, 5.867, 16.314], [2.055, 7.321, 17.66], [9.074, 1.978, 17.543], [1.711, 2.116, 18.109], [1.58, 4.649, 17.867], [9.102, 7.024, 13.616], [5.363, 2.53, 18.15], [8.64, 9.633, 17.807]]}, "run_times": ["melt and quench of 2 cells with the learned potential PET-MAD, 64 runs (163 atoms): 2,152 to 5,158 s each on 4 vCPUs (AMD EPYC, Intel Xeon).", "r²SCAN relaxation, 127 runs (163 atoms): 127 to 1,056 s each on 16 vCPUs (AMD EPYC, Intel Xeon).", "HSE06 single point, 4 runs (163 atoms): 449 to 488 s each on 16 vCPUs (AMD EPYC)."]}